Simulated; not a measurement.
{"formula": "Y2Ti2O7", "space_group": "Fd-3m", "property": "the electronic and static permittivities, Born charges and optical vibrations at Γ", "method": {"name": "the dielectric response, starting from the crystal as relaxed in LDA", "program": "our DFT code", "run_in": "LDA", "as_run": ["Our DFT code calculated the response to a field and the vibrations at Γ by perturbation theory in LDA, for the relaxed crystal."], "by_quantity": ["birefringence: LDA, of the electrons alone, at long wavelengths; in size", "refractive index: LDA, of the electrons alone, at long wavelengths"], "in_general": "Perturbation theory gives the electronic permittivity and, except in most magnets, the Born charges. Where it can't take the ground state's functional, another stands in. Harmonic vibrations give the ions' part. Against measurements, r²SCAN's electronic permittivity was typically 5% off (HSE06's 2%), at worst 31% high or 66% low, and the top frequency 3%. Across 120 crystals, r²SCAN's static permittivity was typically 4% off below 20, and 21% above. Our DFT code gives the electrons' response and force constants. A repeat uses VASP. Our own scripts take slopes where runs give only forces or Berry phases, impose symmetry and sum rules, find the modes, and apply Gonze and Lee's formulas."}, "notes": ["Our DFT code calculated the response to a field and the vibrations at Γ by perturbation theory in LDA, for the relaxed crystal."], "structure": {"origin_choice": 2, "cell": {"a": 9.959}, "sites": [["Y", "16c", 0, 0, 0], ["Ti", "16d", 0.5, 0.5, 0.5], ["O", "8a", 0.125, 0.125, 0.125], ["O", "48f", 0.4193, 0.125, 0.125]], "relaxed_in": "LDA", "starting_structure": "a measured one from the Crystallography Open Database"}, "values": {"electronic_permittivity": 5.97, "static_permittivity": 215.7, "refractive_index": 2.444, "birefringence": 0, "lowest_optical_vibration_at_Γ_in_cm⁻¹": 45, "highest_vibration_at_Γ_without_the_longitudinal_shift_in_cm⁻¹": 792, "highest_vibration_at_Γ_with_the_longitudinal_shift_in_cm⁻¹": 792}, "notes_on_the_results": {"notes": ["Electronic permittivity ε∞, with the ions held: 5.97. Well below the gap and above the vibrations, the mean gives a refractive index of 2.444.", "Born charges in e, as means over directions: Y +3.94, Ti +6.64, O1 −2.69, O2 −3.08 (principal values −4.88, −2.47 and −1.88).", "Static permittivity, with the ions free and the cell held: 216. Of the 210 that the ions add to the mean, 150 comes from the vibration at 59 cm⁻¹ (kinetic energy 79% Ti and 17% Y) and 42.0 from that at 139 cm⁻¹ (63% Y and 36% O). The polar vibrations' mean frequency, weighted by what each adds and taken over inverse squares, is 67 cm⁻¹.", "Optical vibrations at Γ, without the longitudinal shift, run from 45 to 792 cm⁻¹, and number 63. The lowest one's kinetic energy is 75% Y and 25% Ti, and the highest one's 100% O. With the field that a long polar wave brings, the polar vibrations reach 734 cm⁻¹ at most, so the highest frequency is still the 792 of one that isn't polar."]}, "run_times": {"this_calculation": ["Our DFT code, LDA DFPT Γ-point phonons, permittivity and Born charges with their ground state (22 atoms, 4×4×4 k-mesh, 6×6×6 k-mesh for the field's response in a reduced basis): 64 s on 16 vCPUs (AMD EPYC)."]}}